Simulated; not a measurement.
{"formula": "Sc2ZrZn6", "space_group": "P6/mmm", "property": "electric field gradients and quadrupole couplings", "method": {"name": "r²SCAN", "program": "dft", "known_error": "In our tests on 74 crystals, none a known magnet or with a U, 83 quadrupole couplings lay typically 10% from the measured ones, but small ones can be far off, and in four salts with nearly degenerate d orbitals Fe's Mössbauer splittings were mostly 1.6 to 3 times too large."}, "notes": ["The gradients are for atoms at rest. Vzz is the tensor's principal value of largest size. A coupling is the size of eQVzz/h, for the isotope's tabulated quadrupole moment Q (Stone, IAEA, INDC(NDS)-0833, 2021).", "The gradients are those of the magnetic state, whose order, uneven filling of the orbitals or slight distortion can give a site a gradient or an asymmetry that the structure's symmetry forbids. Where it makes a site's atoms differ, the largest is given. An NQR line leaves out the hyperfine field of that order, which would split it."], "caution": "Some of these results are doubtful; see the notes after them.", "structure": {"cell": {"a": 7.459, "c": 3.188}, "sites": [["Sc", "2c", "1/3", "2/3", 0], ["Zr", "1a", 0, 0, 0], ["Zn", "6k", 0.3336, 0, 0.5]], "relaxed_in": "r²SCAN", "starting_structure": "a calculated one from the Alexandria database"}, "values": {"sites": {"Sc": {"Vzz_1e21_V_per_m2": -2.58, "asymmetry": 0.0, "Vzz_axis": "along c (towards a neighbouring Sc)", "isotope": "45Sc", "quadrupole_coupling_size_MHz": 13.7, "highest_NQR_line_MHz": 2.94}, "Zr": {"Vzz_1e21_V_per_m2": -8.93, "asymmetry": 0.0, "isotope": "91Zr", "quadrupole_coupling_size_MHz": 38.0, "highest_NQR_line_MHz": 11.4}, "Zn": {"Vzz_1e21_V_per_m2": 6.66, "asymmetry": 0.36, "isotope": "67Zn", "quadrupole_coupling_size_MHz": 19.6, "highest_NQR_line_MHz": 5.75}}}, "ground_state": {"method": "r²SCAN", "program": "dft", "energy_above_hull_meV_per_atom": 9, "magnetic_order": "ferromagnetic"}, "notes_on_the_results": {"notes": ["At Zr and Zn, a coarser mesh of k-points may change the gradient by up to a quarter, or by 0.04 × 10²¹ V/m² where it is small.", "The remaining notes are on the crystal's structure and ground state.", "DFT often gives a metal weak moments that the real one lacks, so this one's may not be real."]}, "run_times": {"this_property": ["r²SCAN single point with electric field gradients, 2 runs (9 atoms, spin-polarised): 39 s (1,620 k-points) and 70 s (3,146 k-points) on 16 vCPUs (AMD EPYC)."]}}